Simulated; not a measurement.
{"material": "HfNI on PtSTe", "family": "stacked monolayers of unlike semiconductors", "design": {"first": "PtSTe", "second": "HfNI"}, "what": "The band offsets of one monolayer on another. The barrier for an electron is the second sheet's conduction edge less the first's, and for a hole the first's valence edge less the second's. Where a sheet's two faces are of different elements, the one named last faces the other sheet. A polar sheet's free structure may be given either way up. No sheet's stability was tested. Structures are Cartesian, in Å.", "method": "Each free sheet is relaxed in r²SCAN+rVV10 within its structure type, after a rough relaxation in PBEsol. Its band edges against the vacuum are HSE06's, with r²SCAN's shift by spin–orbit coupling. A slightly strained common cell, relaxed in r²SCAN+rVV10, adds the dipole that joining makes. It stands for a twisted or incommensurate stack, on which the spacing and binding depend. The sheets' mixing of states and screening of each other are left out, as are excitons, and an alloy is one ordered cell. All is in VASP, without spin polarisation.", "check_against_measurements": {"summary": "No barrier for electrons was scored against a measurement in this family. Five between dichalcogenides of Mo, W or Pt were missed by 0.07 eV on average (Baranowski 2017, Li 2021, Catanzaro 2023, Zhao 2024, Zhang 2025). The one that was found for another sheet, from MoS₂ into BN, is converted from two measurements for holes that disagree (Xing 2020, Huberich 2026), and the calculation is 1.3 eV under their mean. The barrier for holes failed its check, mostly through doubtful measurements that it missed by up to 2.8 eV, as from WSe₂ into SnS₂ (Zribi 2019). It was 0.4 to 0.5 eV too small into BN from three dichalcogenides (Ulstrup 2019, Sushko 2020, Magorrian 2022), and 0.4 too large from MoSe₂ into PbI₂ (Xiao 2020). From WS₂ into GaS it is 0.97 eV, against 0.58 for stoichiometric GaS and 0.92 for a sulphur-poor film (Lu 2021). The least change below is a guess from those misses. No binding energy was checked.", "properties": {"barrier for electrons": {"bar": "unchecked", "least_change_taken_as_resolved": "0.6 eV"}}, "failed": {"barrier for holes": "an error in a change of 1.12 eV, against a bar of 0.35 and 1.07 for predicting no change, mostly through three doubtful measurements among nine"}}, "caution": "Some of these results are doubtful; see the notes after them.", "first": {"name": "PtSTe", "formula": "PtTeS", "structure_type": "octahedra, like CdI₂", "edges_against_the_facing_vacuum_eV": {"r2SCAN": {"valence": -4.989, "conduction": -3.911}, "HSE06": {"valence": -5.158, "conduction": -3.717}, "HSE06_with_spin_orbit_shift": {"valence": -4.976, "conduction": -3.746}}, "edges_in_this_cell's_zone": ["Γ", "K"], "gap_eV": 1.23, "least_direct_gap_eV": 1.786, "vacuum_rise_from_far_to_facing_side_eV": -1.621, "before_relaxing": {"symbols": ["S", "Pt", "Te"], "cell": [[3.4463, 0.0, 0.0], [-1.72315, 2.984583, 0.0], [0.0, 0.0, 17.243592]], "positions": [[-0.0, 1.989722, 7.0], [0.0, 0.0, 8.359818], [1.72315, 0.994861, 10.243592]]}, "relaxed": {"symbols": ["S", "Pt", "Te"], "cell": [[3.755893, 0.0, 0.0], [-1.877947, 3.252699, 0.0], [0.0, 0.0, 16.6527]], "positions": [[-0.0, 2.168466, 7.0], [-0.0, 0.0, 8.208981], [1.877947, 1.084233, 9.6527]]}}, "second": {"name": "HfNI", "formula": "HfNI", "structure_type": "like β-ZrNCl", "edges_against_the_facing_vacuum_eV": {"r2SCAN": {"valence": -5.295, "conduction": -4.023}, "HSE06": {"valence": -5.589, "conduction": -3.805}, "HSE06_with_spin_orbit_shift": {"valence": -5.179, "conduction": -3.813}}, "edges_in_this_cell's_zone": ["Γ", "K"], "gap_eV": 1.367, "least_direct_gap_eV": 2.448, "vacuum_rise_from_far_to_facing_side_eV": 0.0, "before_relaxing": {"symbols": ["I", "Hf", "N", "N", "Hf", "I"], "cell": [[3.62, 0.0, 0.0], [-1.81, 3.135012, 0.0], [0.0, 0.0, 21.151908]], "positions": [[1.81, 1.045004, 7.0], [0.0, 0.0, 9.275954], [-0.0, 2.090008, 9.725954], [0.0, 0.0, 11.425954], [-0.0, 2.090008, 11.875954], [1.81, 1.045004, 14.151908]]}, "relaxed": {"symbols": ["I", "Hf", "N", "N", "Hf", "I"], "cell": [[3.686929, 0.0, 0.0], [-1.843465, 3.192975, 0.0], [0.0, 0.0, 20.91939]], "positions": [[1.843465, 1.064325, 7.0], [0.0, -0.0, 9.194117], [0.0, 2.12865, 9.592948], [0.0, -0.0, 11.326442], [0.0, 2.12865, 11.725273], [1.843465, 1.064325, 13.91939]]}}, "alignment": "type II, with electrons in HfNI and holes in PtSTe, 1.06 eV apart", "barriers_from_first_into_second_eV": {"electron": -0.167, "hole": 0.304}, "stack": {"principal_strains": [[-0.0091, -0.0091], [0.0094, 0.0094]], "spacing_A": 3.871, "rigid_binding_meV_per_A2": 14.6, "rise_of_second_sheet_by_the_dipole_eV": -0.101, "before_relaxing": {"symbols": ["S", "Pt", "Te", "S", "Pt", "Te", "S", "Pt", "Te", "S", "Pt", "Te", "S", "Pt", "Te", "S", "Pt", "Te", "S", "Pt", "Te", "I", "Hf", "N", "N", "Hf", "I", "I", "Hf", "N", "N", "Hf", "I", "I", "Hf", "N", "N", "Hf", "I", "I", "Hf", "N", "N", "Hf", "I", "I", "Hf", "N", "N", "Hf", "I", "I", "Hf", "N", "N", "Hf", "I", "I", "Hf", "N", "N", "Hf", "I"], "cell": [[9.846351, 0.0, 0.0], [-4.923176, 8.527191, 0.0], [0.0, 0.0, 27.19909]], "positions": [[4.219865, 0.812114, 7.0], [6.329797, 1.21817, 8.208981], [4.923175, 2.842398, 9.6527], [3.516554, 4.466624, 7.0], [5.626486, 4.87268, 8.208981], [4.219864, 6.496908, 9.6527], [0.703311, 2.030284, 7.0], [2.813243, 2.43634, 8.208981], [1.406621, 4.060568, 9.6527], [2.813243, 8.121134, 7.0], [0.0, 0.0, 8.208981], [8.439729, 1.624227, 9.6527], [-0.0, 5.684794, 7.0], [2.109932, 6.090851, 8.208981], [0.70331, 7.715078, 9.6527], [7.033108, 3.248454, 7.0], [-0.703311, 3.65451, 8.208981], [-2.109933, 5.278738, 9.6527], [-3.516554, 6.902964, 7.0], [-1.406622, 7.309021, 8.208981], [2.109932, 0.406057, 9.6527], [0.309999, 5.854794, 20.19909], [1.716621, 7.479021, 18.004973], [2.419932, 5.448737, 17.606142], [1.716621, 7.479021, 15.872648], [2.419932, 5.448737, 15.473817], [0.309999, 5.854794, 13.2797], [3.123242, 3.418453, 20.19909], [4.529865, 5.04268, 18.004973], [5.233175, 3.012397, 17.606142], [4.529865, 5.04268, 15.872648], [5.233175, 3.012397, 15.473817], [3.123242, 3.418453, 13.2797], [5.936486, 0.982113, 20.19909], [7.343108, 2.60634, 18.004973], [8.046419, 0.576057, 17.606142], [7.343108, 2.60634, 15.872648], [8.046419, 0.576057, 15.473817], [5.936486, 0.982113, 13.2797], [6.639796, 4.636623, 20.19909], [-1.799933, 6.260851, 18.004973], [-1.096622, 4.230567, 17.606142], [-1.799933, 6.260851, 15.872648], [-1.096622, 4.230567, 15.473817], [6.639796, 4.636623, 13.2797], [-0.393312, 2.200283, 20.19909], [1.013311, 3.82451, 18.004973], [1.716621, 1.794227, 17.606142], [1.013311, 3.82451, 15.872648], [1.716621, 1.794227, 15.473817], [-0.393312, 2.200283, 13.2797], [-2.503244, 8.291134, 20.19909], [3.826554, 1.38817, 18.004973], [-0.393312, 7.885077, 17.606142], [3.826554, 1.38817, 15.872648], [-0.393312, 7.885077, 15.473817], [-2.503244, 8.291134, 13.2797], [3.826553, 7.072964, 20.19909], [0.31, 0.17, 18.004973], [5.936486, 6.666907, 17.606142], [0.31, 0.17, 15.872648], [5.936486, 6.666907, 15.473817], [3.826553, 7.072964, 13.2797]]}, "relaxed": {"symbols": ["S", "Pt", "Te", "S", "Pt", "Te", "S", "Pt", "Te", "S", "Pt", "Te", "S", "Pt", "Te", "S", "Pt", "Te", "S", "Pt", "Te", "I", "Hf", "N", "N", "Hf", "I", "I", "Hf", "N", "N", "Hf", "I", "I", "Hf", "N", "N", "Hf", "I", "I", "Hf", "N", "N", "Hf", "I", "I", "Hf", "N", "N", "Hf", "I", "I", "Hf", "N", "N", "Hf", "I", "I", "Hf", "N", "N", "Hf", "I"], "cell": [[9.846351, 0.0, 0.0], [-4.923176, 8.527191, 0.0], [0.0, 0.0, 27.445808]], "positions": [[4.21592, 0.814561, 7.0], [6.32736, 1.218433, 8.225913], [4.925698, 2.842253, 9.700486], [3.518801, 4.470887, 7.001466], [5.629326, 4.869935, 8.224985], [4.22401, 6.49182, 9.685894], [0.706402, 2.031104, 7.002076], [2.814981, 2.439647, 8.226327], [1.406791, 4.059972, 9.700996], [2.808626, 8.121542, 7.000958], [-0.001872, -8.4e-05, 8.22434], [8.433089, 1.620155, 9.693284], [-0.000428, 5.683823, 7.008914], [2.108244, 6.091504, 8.229011], [0.701883, 7.717339, 9.699271], [7.036493, 3.243682, 7.000528], [-0.701402, 3.652929, 8.229532], [-2.106339, 5.280229, 9.694911], [-3.517119, 6.900772, 7.00084], [-1.407095, 7.309311, 8.226652], [2.107757, 0.412124, 9.686058], [0.310253, 5.854885, 20.445568], [1.715992, 7.479309, 18.264536], [2.419822, 5.449671, 17.870808], [1.714216, 7.479026, 16.142269], [2.419386, 5.448774, 15.754805], [0.308108, 5.853694, 13.556969], [3.123188, 3.418392, 20.44533], [4.529558, 5.042072, 18.264526], [5.234019, 3.012913, 17.86995], [4.528285, 5.04178, 16.142254], [5.233347, 3.012648, 15.752153], [3.124326, 3.417315, 13.557655], [5.936232, 0.982211, 20.445259], [7.342921, 2.606363, 18.264188], [8.045673, 0.57584, 17.870185], [7.343789, 2.60649, 16.141205], [8.046422, 0.576207, 15.754244], [5.938184, 0.985095, 13.555487], [6.640152, 4.63652, 20.445601], [-1.799715, 6.260335, 18.265084], [-1.095811, 4.229903, 17.870677], [-1.799515, 6.258312, 16.143278], [-1.096077, 4.230665, 15.754604], [6.632077, 4.63281, 13.56413], [-0.393605, 2.200097, 20.445509], [1.01362, 3.824668, 18.265039], [1.717306, 1.794049, 17.870415], [1.014955, 3.825612, 16.142605], [1.71701, 1.794757, 15.754768], [-0.385934, 2.203745, 13.566832], [-2.503379, 8.291312, 20.445808], [3.82715, 1.388407, 18.264034], [-0.394778, 7.884981, 17.86999], [3.827925, 1.389407, 16.141348], [-0.393505, 7.88449, 15.753884], [-2.499722, 8.283169, 13.5772], [3.82668, 7.072617, 20.445534], [0.310032, 0.170351, 18.264846], [5.936669, 6.666549, 17.871073], [0.310331, 0.171209, 16.143628], [5.936279, 6.666667, 15.756113], [3.822249, 7.080468, 13.577627]]}}, "notes_on_the_results": {"warnings": ["One barrier is too near zero for this method to settle the type of alignment."]}, "run_times": ["r²SCAN+rVV10 relaxation of a free sheet in VASP, on 8×8 k-points (3 atoms): 341 s on 16 vCPUs (Intel Xeon).", "r²SCAN and HSE06 bands of a free sheet in VASP, on 12×12 k-points, 2 runs (3 to 6 atoms): 122 to 1,284 s each on 16 vCPUs (AMD EPYC).", "r²SCAN bands of a free sheet with spin–orbit coupling in VASP, on 24×24 k-points, 2 runs (3 to 6 atoms): 206 to 400 s each on 16 vCPUs (AMD EPYC, Intel Xeon).", "r²SCAN+rVV10 relaxation of a free sheet in VASP, on 9×9 k-points (6 atoms): 476 s on 16 vCPUs (Intel Xeon).", "r²SCAN+rVV10 search for the stack's spacing in VASP, on 3×3 k-points (63 atoms): 2,554 s on 16 vCPUs (Intel Xeon).", "r²SCAN+rVV10 relaxation of the stack in VASP, on 3×3 k-points (63 atoms): 4,551 s on 16 vCPUs (Intel Xeon).", "r²SCAN+rVV10 energy and dipole of the stack in VASP, on 3×3 k-points (63 atoms): 1,693 s on 16 vCPUs (Intel Xeon).", "r²SCAN+rVV10 energy and dipole of the stack's lower sheet in VASP, on 3×3 k-points (21 atoms): 461 s on 16 vCPUs (AMD EPYC).", "r²SCAN+rVV10 energy and dipole of the stack's upper sheet in VASP, on 3×3 k-points (42 atoms): 1,349 s on 16 vCPUs (Intel Xeon)."]}